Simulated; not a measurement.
{"formula": "FrKMnBr4", "space_group": "P2_1/m", "property": "effective masses", "method": {"name": "r²SCAN+U+rVV10 without spin–orbit coupling or phonons, as the bare bands' conductivity masses, averaged over each edge's carriers at 300 K", "program": "The DFT code and BoltzTraP2 26.3.1", "known_error": "We have no test on magnets, whose masses depend strongly on the functional and the U."}, "notes": ["A carrier's mass is the harmonic mean over directions.", "The distance to the next band is the least at one k-point, among the states within 0.1 eV of the edge.", "Spin–orbit coupling on its heavy atoms can change the masses markedly.", "The moments are held in their order, which a real crystal may have lost at 300 K. Another order, even of nearly the same energy, can halve or double a heavy mass.", "Values are capped at 50 mₑ. A heavier mass is only rough, and the interpolation's noise can make it far too light.", "These masses can depend strongly on the U, and with the same U two codes differed by a quarter in one of our tests. Real carriers in such a crystal may hop as small polarons, which are left out.", "The remaining notes are on the crystal's structure and ground state.", "Nearly all the compounds of Fr from which the hull is built are copies of like elements' compounds, so a missing competing phase is likelier than usual.", "In our tests on five chlorides and bromides, the gap in r²SCAN with a U was up to 1.5 eV too narrow.", "r²SCAN+U+rVV10 can choose the wrong magnetic order, or give one to a crystal that really has none."], "caution": "The crystal's structure or ground state is in some doubt; see the notes after the results.", "structure": {"cell": {"a": 6.721, "b": 7.623, "c": 10.629, "beta": 113.78}, "sites": [["Fr", "2e", 0.1845, 0.25, 0.4114], ["K", "2e", 0.3091, 0.25, 0.9676], ["Mn", "2e", 0.6741, 0.25, 0.7925], ["Br", "2e", 0.8809, 0.25, 0.6455], ["Br", "2e", 0.8879, 0.25, 0.0469], ["Br", "4f", 0.5669, 0.0127, 0.2556]], "relaxed_in": "r²SCAN+U+rVV10 (U = 1.7 eV on Mn)", "starting_structure": "a guess, made by putting other elements into another crystal's structure, with its cell estimated from like compounds, by learned potentials and a fit to DFT's volumes"}, "values": {"electron_mass_mₑ": 0.4, "electron_masses_by_direction_mₑ": {"along b": 0.37, "at 10° from [101]": 0.39, "at 18° from [10−1]": 0.44}, "electron_density_of_states_mass_mₑ": 0.38, "effective_density_of_conduction_states_at_300_K_per_cm3": 5.9e+18, "conduction_bottom_at": "Γ", "distance_to_the_next_conduction_band_of_its_spin_eV": 0.29, "hole_mass_mₑ": 1.4, "hole_masses_by_direction_mₑ": {"along b": 0.49, "along a": 9.4, "normal to the ab plane": "over 50"}, "hole_density_of_states_mass_mₑ": 3.8, "effective_density_of_valence_states_at_300_K_per_cm3": 1.9e+20, "valence_top_at": "Γ", "distance_to_the_next_valence_band_of_its_spin_eV": 0.16}, "ground_state": {"method": "r²SCAN+U+rVV10", "program": "dft", "energy_above_hull_meV_per_atom": 44, "magnetic_order": "antiferromagnetic"}, "notes_on_the_results": {"notes": ["Holes, whose edge lies at Γ: 0.49 mₑ along b, 9.40 along a and 3300 normal to the ab plane, with a harmonic mean of 1.39. Their density-of-states mass, with all bands and valleys, is 3.79 mₑ. At the edge's own wavevector, the next band of its spin lies 0.27 eV lower. Among the states within 0.1 eV of the edge, that vertical distance falls to about 0.16 eV.", "The remaining notes are on the crystal's structure and ground state.", "The crystal's relaxation moved far from the starting structure."]}, "run_times": {"this_property": ["r²SCAN+U+rVV10 single point with band energies, 7 runs (14 atoms, 80 k-points, spin-polarised): from 1.9 min (bands at 1 k-point) to 10 min (bands at 320 k-points) on 16 vCPUs (Intel Xeon), summing to 36 min.", "BoltzTraP2, band interpolation and Boltzmann transport (14 atoms, 12 bands, 580 irreducible k-points): 22 s on 4 vCPUs (AMD EPYC).", "Together these used 9.7 vCPU-hours."]}}